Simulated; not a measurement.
{"formula": "Ba5Ta4O15", "space_group": "P-3m1", "property": "dielectric response", "method": {"name": "r²SCAN perturbation theory, at 0 K", "program": "dft", "known_error": "In our tests against measurements, in r²SCAN, electronic permittivities under 5, in transition metals' compounds, were typically 10% off (4 crystals), and static ones from 20 to 40 were 16% off (20, mostly measured at room temperature)."}, "notes": ["The indices and the reflectance, at normal incidence, hold well below the gap and above the vibrations, and the polarisability is by Clausius and Mossotti's relation. A single permittivity is a mean over directions, and the single index and the reflectance follow from the mean electronic permittivity. The principal indices are listed lowest first, and the birefringence is their spread.", "Tensors have x along a and y in the plane of a and b, and a Born tensor is that of the atom at its site's listed position, with a row for each direction of the field. An element's sites are numbered in the structure's order.", "The listed frequencies are harmonic, at Γ and transverse, with each degenerate set given once. Stability away from Γ wasn't calculated.", "The values leave out spin–orbit coupling.", "The remaining notes are on the crystal's structure and ground state.", "In a wide-gap oxide of Ti, V, Nb, Ta, Mo or W, the gap in r²SCAN is typically 0 to 15% below the measured edge of absorption, by our tests.", "With spin–orbit coupling a gap in r²SCAN is usually too narrow, so it needn't be nearer the real one than the gap without."], "structure": {"cell": {"a": 5.8, "c": 11.849}, "sites": [["Ba", "1a", 0, 0, 0], ["Ba", "2d", "1/3", "2/3", 0.2114], ["Ba", "2d", "1/3", "2/3", 0.5679], ["Ta", "2c", 0, 0, 0.3137], ["Ta", "2d", "1/3", "2/3", 0.8962], ["O", "3e", 0.5, 0, 0], ["O", "6i", 0.1633, 0.8367, 0.3859], ["O", "6i", 0.1689, 0.8311, 0.8093]], "relaxed_in": "r²SCAN", "starting_structure": "a measured one from the Crystallography Open Database"}, "values": {"static_permittivity": 38.9, "electronic_permittivity": 4.39, "ionic_permittivity": 34.5, "refractive_index": 2.1, "principal_refractive_indices": [2.022, 2.131, 2.131], "birefringence": 0.109, "reflectance_below_the_gap": 0.125, "electronic_polarisability_Å3_per_formula_unit": 43.7, "static_permittivity_tensor": [[49.0, 0, 0], [0, 49.0, 0], [0, 0, 18.8]], "electronic_permittivity_tensor": [[4.54, 0, 0], [0, 4.54, 0], [0, 0, 4.09]], "born_charges_e": [{"site": "Ba1", "mean": 2.64, "tensor": [[2.88, 0, 0], [0, 2.88, 0], [0, 0, 2.16]]}, {"site": "Ba2", "mean": 2.75, "tensor": [[2.89, 0, 0], [0, 2.89, 0], [0, 0, 2.48]]}, {"site": "Ba3", "mean": 3.08, "tensor": [[2.9, 0, 0], [0, 2.9, 0], [0, 0, 3.44]]}, {"site": "Ta1", "mean": 5.73, "tensor": [[6.21, 0, 0], [0, 6.21, 0], [0, 0, 4.78]]}, {"site": "Ta2", "mean": 6.99, "tensor": [[7.51, 0, 0], [0, 7.51, 0], [0, 0, 5.95]]}, {"site": "O1", "mean": -2.93, "tensor": [[-1.95, 0, 0], [0, -4.23, -1.7], [0, -1.43, -2.6]]}, {"site": "O2", "mean": -2.4, "tensor": [[-2.94, 0.73, -0.61], [0.73, -2.09, 0.35], [-0.68, 0.39, -2.16]]}, {"site": "O3", "mean": -2.76, "tensor": [[-3.47, 0.94, -1.27], [0.94, -2.38, 0.74], [-1.1, 0.63, -2.45]]}], "infrared_active_frequencies_cm-1": [66, 100, 108, 120, 123, 135, 139, 147, 177, 183, 239, 281, 308, 359, 419, 421, 425, 508, 560, 567, 694, 805, 863], "permittivity_that_each_adds": [7.05, 2.31, 0.01, 0.16, 0.07, 7.96, 1.26, 0.01, 0.1, 10.9, 1.26, 0.11, 1.8, 0.0, 0.0, 0.0, 0.02, 0.28, 0.44, 0.43, 0.28, 0.01, 0.01], "other_optical_frequencies_cm-1": [74, 96, 97, 105, 108, 116, 132, 141, 161, 196, 214, 234, 246, 275, 285, 311, 388, 429, 437, 557, 686, 764, 861], "highest_polar_longitudinal_frequency_cm-1": 867}, "measured": ["The measured static permittivity is 30.2, corrected for porosity, by microwave resonance, on a polycrystal (Jawahar, thesis, 2002).", "A static permittivity can change greatly with temperature where a phonon is soft.", "Measured: static permittivity 28 (ceramic, at 5.55 GHz).", "Measured: static permittivity 28 (powder, microwave resonator)."], "ground_state": {"method": "r²SCAN", "program": "dft", "energy_above_hull_meV_per_atom": 0, "magnetic_order": "none"}, "notes_on_the_results": {"notes": ["Of the 34.5 that the ions add to the mean permittivity, 10.9 comes from the vibration at 183 cm⁻¹ (kinetic energy 52% O and 45% Ta), 7.96 from that at 135 cm⁻¹ (58% Ba, 29% O and 12% Ta) and 7.05 from that at 66 cm⁻¹ (74% Ba and 17% Ta). The polar vibrations' mean frequency, weighted by what each adds and taken over inverse squares, is 113 cm⁻¹.", "The lowest optical vibration's kinetic energy is 74% Ba and 17% Ta, and the highest one's 98% O.", "The structure's symmetry forbids piezoelectricity."]}, "run_times": {"this_property": ["r²SCAN DFPT Γ-point phonons, permittivity and Born charges with their ground state (24 atoms, 36 k-points, 48-point k-mesh for the field's response in a reduced basis): 24 min on 16 vCPUs (Intel Xeon)."]}}